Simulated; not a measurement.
{"formula": "KLi2Bi3Se6", "space_group": "C2/m", "property": "electric field gradients and quadrupole couplings", "method": {"name": "r²SCAN+rVV10", "program": "dft", "known_error": "In our tests on 74 crystals, 83 quadrupole couplings of various elements lay typically 10% from the measured ones, and within 25% four times in five, though small ones can be far off."}, "notes": ["The gradients are for atoms at rest. Vzz is the tensor's principal value of largest size. A coupling is the size of eQVzz/h, for the isotope's tabulated quadrupole moment Q (Stone, IAEA, INDC(NDS)-0833, 2021, and for Bi arXiv:2503.19488). A site's number counts its element's sites in the structure's order. The gradients are calculated with harder PAW data than usual, which can change the gradients at elements other than Bi by about a tenth.", "Spin–orbit coupling is left out, which can move the gradients at and beside Bi. In our tests it moved some heavy elements' by next to nothing, and Bi's in Bi₂Se₃ by over half.", "The remaining notes are on the crystal's structure and ground state.", "Without spin–orbit coupling, the gap in r²SCAN+rVV10 of a compound of Pb, Bi or Po can be far wider than the real one, as it is in PbTe and Bi₂Te₃.", "With spin–orbit coupling a gap in r²SCAN+rVV10 is usually too narrow, so it needn't be nearer the real one than the gap without."], "structure": {"cell": {"a": 18.044, "b": 4.182, "c": 8.623, "beta": 102.98}, "sites": [["K", "2a", 0, 0, 0], ["Li", "4i", 0.3345, 0, 0.6975], ["Bi", "2c", 0, 0, 0.5], ["Bi", "4i", 0.3336, 0, 0.1713], ["Se", "4i", 0.1699, 0, 0.5992], ["Se", "4i", 0.1758, 0, 0.0979], ["Se", "4i", 0.4876, 0, 0.726]], "relaxed_in": "r²SCAN+rVV10", "starting_structure": "a calculated one from the Alexandria database"}, "values": {"sites": {"K": {"Vzz_1e21_V_per_m2": -0.95, "asymmetry": 0.67, "isotope": "39K", "quadrupole_coupling_size_MHz": 1.38, "highest_NQR_line_MHz": 0.741}, "Li": {"Vzz_1e21_V_per_m2": -0.055, "asymmetry": 0.61, "isotope": "7Li", "quadrupole_coupling_size_MHz": 0.053, "highest_NQR_line_MHz": 0.028}, "Bi1": {"Vzz_1e21_V_per_m2": 15.5, "asymmetry": 0.1, "Vzz_axis": "towards a neighbouring Se", "isotope": "209Bi", "quadrupole_coupling_size_MHz": 159, "highest_NQR_line_MHz": 26.4}, "Bi2": {"Vzz_1e21_V_per_m2": -11.3, "asymmetry": 0.2, "Vzz_axis": "along a", "isotope": "209Bi", "quadrupole_coupling_size_MHz": 115, "highest_NQR_line_MHz": 19.2}, "Se1": {"Vzz_1e21_V_per_m2": -5.74, "asymmetry": 0.42}, "Se2": {"Vzz_1e21_V_per_m2": 7.65, "asymmetry": 0.64}, "Se3": {"Vzz_1e21_V_per_m2": -2.56, "asymmetry": 0.67}}}, "ground_state": {"method": "r²SCAN+rVV10", "program": "dft", "energy_above_hull_meV_per_atom": 32, "magnetic_order": "none"}, "notes_on_the_results": {"notes": ["By Löwdin's projections, Bi1's p orbital along the axis of Vzz holds 0.73 electrons, and the two across it 0.76 each on average; Bi2's p orbital along the axis of Vzz holds 0.78 electrons, and the two across it 0.76 each on average. These counts move charge from anions to cations, so they compare only between sites with like neighbours, and to about 0.03 electron. In our tests an imbalance of under 0.2 electron followed the gradient poorly."]}, "run_times": {"this_property": ["r²SCAN+rVV10 single point with electric field gradients (12 atoms, 144 k-points, 800 eV cutoff): 39 s on 16 vCPUs (Intel Xeon).", "r²SCAN+rVV10 single point (12 atoms, 144 k-points): 32 s on 16 vCPUs (Intel Xeon).", "Together these used 19 vCPU-minutes."]}}